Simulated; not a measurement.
{"formula": "Ca2IrCuAl4", "space_group": "Amm2", "property": "plasma frequency and Fermi velocity", "method": {"name": "r²SCAN", "program": "The DFT code and BoltzTraP2 26.3.1", "known_error": "In our tests on 28 metals, its plasma frequencies missed the measured ones by 13% in the median and were mostly too high, most of all in the magnets Fe and FeSn, at 1.7 and 2.6 times the measured."}, "notes": ["BoltzTraP2 interpolated the bands from 1576 irreducible k-points. The sums over the Fermi surface are at 300 K, without spin–orbit coupling. The plasma frequency is Drude's, unscreened. All electrons are taken to have one mean free path λ, which isn't calculated. Correlations that make electrons heavier are left out."], "values": {"plasma_frequency_eV": 4.16, "rms_fermi_velocity_1e5_m_per_s": 5.88, "resistivity_times_mean_free_path_1e-16_ohm_m2": 17.7, "lowest_plasma_frequency_eV": 3.44, "highest_plasma_frequency_eV": 5.04, "resistivity_times_mean_free_path_along_best_axis_1e-16_ohm_m2": 12.8, "resistivity_times_mean_free_path_along_worst_axis_1e-16_ohm_m2": 22.0}, "structure": {"cell": {"a": 7.151, "b": 4.128, "c": 10.572}, "sites": [["Ca", "2a", 0, 0, 0], ["Ca", "2b", 0.5, 0, 0.1105], ["Ir", "2a", 0, 0, 0.2737], ["Cu", "2b", 0.5, 0, 0.8357], ["Al", "4c", 0.1923, 0, 0.724], ["Al", "4c", 0.3097, 0, 0.3891]], "relaxed_in": "r²SCAN", "starting_structure": "a calculated one from the Open Quantum Materials Database"}, "ground_state": {"method": "r²SCAN", "program": "dft", "energy_above_hull_meV_per_atom": 17, "magnetic_order": "none"}, "notes_on_the_results": {"notes": ["The plasma frequency is 5.04 eV along b, 3.82 along a and 3.44 along c, with a root mean square of 4.16. On their own k-mesh, these sums have 0.37 states per eV and atom at the Fermi level.", "The resistivity times λ is 12.8 × 10⁻¹⁶ Ω m² along b, 21.5 along c and 22.0 along a, with a harmonic mean of 17.7."]}, "run_times": {"this_property": ["r²SCAN single point with band energies (8 atoms, 288 k-points, bands at 102 k-points): 26 s on 4 vCPUs (AMD EPYC).", "r²SCAN single point with band energies, 6 runs (8 atoms, 288 k-points): from 11 s (bands at 228 k-points) to 44 s (bands at 1,576 k-points) on 16 vCPUs (AMD EPYC), summing to 2.0 min.", "BoltzTraP2, band interpolation and Boltzmann transport, 4 runs (8 atoms, 5 bands): from 4 s (102 irreducible k-points) to 20 s (1,576 irreducible k-points) on 4 vCPUs, summing to 39 s.", "Together these used 36 vCPU-minutes."]}}